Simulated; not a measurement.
{"formula": "SrLa4ON4", "space_group": "I4/m", "property": "spin–orbit splittings at the band edges", "method": {"name": "r²SCAN with spin–orbit coupling", "program": "dft", "known_error": "In our tests on 11 semiconductors with no atom heavier than tellurium, r²SCAN's split-off energies were typically 5% under the measured ones (in Carrier and Wei, arXiv:cond-mat/0403409), while its gaps are usually too narrow, and its spin splittings have had only one test against measurement (Sakano et al., arXiv:1205.3005)."}, "notes": ["The bands, and so the gap, were made self-consistent with spin–orbit coupling, with no atom moved.", "The crystal has an inversion, which with time reversal keeps every level twofold, so no band's spins are split.", "Coordinates of k are in the reciprocal axes of the conventional cell."], "values": {"r²SCAN_gap_without_the_coupling_eV": 0.82, "r²SCAN_gap_with_the_coupling_eV": 0.76, "valence_top_at": "zone-boundary point k = (1, 0, 0)", "conduction_bottom_at": "zone-boundary point k = (0.5, 0.5, 0)", "valence_spin_splitting_meV": 0, "valence_spin_splitting_coefficient_α_eV_Å": 0, "conduction_spin_splitting_meV": 0, "conduction_spin_splitting_coefficient_α_eV_Å": 0}, "structure": {"cell": {"a": 8.378, "c": 5.26}, "sites": [["Sr", "2a", 0, 0, 0], ["La", "8h", 0.1967, 0.3998, 0], ["O", "2b", 0, 0, 0.5], ["N", "8h", 0.1035, 0.6848, 0]], "relaxed_in": "r²SCAN", "starting_structure": "a calculated one, made by putting other elements into a structure from the Materials Project or the Crystallography Open Database and relaxing it with the learned potential PET-OMat"}, "ground_state": {"method": "r²SCAN", "program": "dft", "energy_above_hull_meV_per_atom": 20, "magnetic_order": "none"}, "notes_on_the_results": {"notes": ["Without the coupling, neither edge is a threefold level that lies clear of the other bands, so no split-off energy is given.", "The remaining notes are on the crystal's structure and ground state.", "At its size, the gap in r²SCAN is typically 20 to 40% too narrow, by our tests, and can be under half the real one."]}, "run_times": {"this_property": ["r²SCAN+SOC single point with band energies (10 atoms, 96 k-points, with a search for the band edges over many further k-points): 16 s on 16 vCPUs (AMD EPYC)."]}}